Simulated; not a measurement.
{"formula": "Cs3KNa2Bi2", "space_group": "P3m1", "property": "electric field gradients and quadrupole couplings", "method": {"name": "r²SCAN+rVV10", "program": "dft", "known_error": "In our tests on 74 crystals, 83 quadrupole couplings of various elements lay typically 10% from the measured ones, and within 25% four times in five, though small ones can be far off."}, "notes": ["The gradients are for atoms at rest. Vzz is the tensor's principal value of largest size. A coupling is the size of eQVzz/h, for the isotope's tabulated quadrupole moment Q (Stone, IAEA, INDC(NDS)-0833, 2021, and for Bi arXiv:2503.19488). A site's number counts its element's sites in the structure's order. The gradients are calculated with harder PAW data than usual, which can change the gradients at elements other than Bi by about a tenth.", "Spin–orbit coupling is left out, which can move the gradients at and beside Bi. In our tests it moved some heavy elements' by next to nothing, and Bi's in Bi₂Se₃ by over half.", "The remaining notes are on the crystal's structure and ground state.", "Without spin–orbit coupling, the gap in r²SCAN+rVV10 of a compound of Pb, Bi or Po can be far wider than the real one, as it is in PbTe and Bi₂Te₃.", "With spin–orbit coupling a gap in r²SCAN+rVV10 is usually too narrow, so it needn't be nearer the real one than the gap without."], "structure": {"cell": {"a": 5.819, "c": 12.228}, "sites": [["Cs", "1a", 0, 0, 0], ["Cs", "1a", 0, 0, 0.3305], ["Cs", "1b", "1/3", "2/3", 0.5056], ["K", "1b", "1/3", "2/3", 0.8288], ["Na", "1c", "2/3", "1/3", 0.1606], ["Na", "1c", "2/3", "1/3", 0.6844], ["Bi", "1a", 0, 0, 0.6768], ["Bi", "1b", "1/3", "2/3", 0.1618]], "relaxed_in": "r²SCAN+rVV10", "starting_structure": "a calculated one from the Open Quantum Materials Database"}, "values": {"sites": {"Cs1": {"Vzz_1e21_V_per_m2": -2.81, "asymmetry": 0.0, "isotope": "133Cs", "quadrupole_coupling_size_MHz": 0.233, "highest_NQR_line_MHz": 0.05}, "Cs2": {"Vzz_1e21_V_per_m2": -1.96, "asymmetry": 0.0, "isotope": "133Cs", "quadrupole_coupling_size_MHz": 0.163, "highest_NQR_line_MHz": 0.035}, "Cs3": {"Vzz_1e21_V_per_m2": -2.71, "asymmetry": 0.0, "isotope": "133Cs", "quadrupole_coupling_size_MHz": 0.225, "highest_NQR_line_MHz": 0.048}, "K": {"Vzz_1e21_V_per_m2": -0.105, "asymmetry": 0.0, "isotope": "39K", "quadrupole_coupling_size_MHz": 0.153, "highest_NQR_line_MHz": 0.077}, "Na1": {"Vzz_1e21_V_per_m2": 1.69, "asymmetry": 0.0, "isotope": "23Na", "quadrupole_coupling_size_MHz": 4.26, "highest_NQR_line_MHz": 2.13}, "Na2": {"Vzz_1e21_V_per_m2": 1.61, "asymmetry": 0.0, "isotope": "23Na", "quadrupole_coupling_size_MHz": 4.05, "highest_NQR_line_MHz": 2.02}, "Bi1": {"Vzz_1e21_V_per_m2": -10.5, "asymmetry": 0.0, "Vzz_axis": "along c", "isotope": "209Bi", "quadrupole_coupling_size_MHz": 107, "highest_NQR_line_MHz": 17.9}, "Bi2": {"Vzz_1e21_V_per_m2": 0.44, "asymmetry": 0.0, "Vzz_axis": "along c", "isotope": "209Bi", "quadrupole_coupling_size_MHz": 4.53, "highest_NQR_line_MHz": 0.754}}}, "ground_state": {"method": "r²SCAN+rVV10", "program": "dft", "energy_above_hull_meV_per_atom": 16, "magnetic_order": "none"}, "notes_on_the_results": {"notes": ["By Löwdin's projections, Bi1's p orbital along the axis of Vzz holds 1.42 electrons, and the two across it 1.43 each on average; Bi2's p orbital along the axis of Vzz holds 1.37 electrons, and the two across it 1.36 each on average. These counts move charge from anions to cations, so they compare only between sites with like neighbours, and to about 0.03 electron. In our tests an imbalance of under 0.2 electron followed the gradient poorly."]}, "run_times": {"this_property": ["r²SCAN+rVV10 single point with electric field gradients (8 atoms, 144 k-points, 800 eV cutoff): 2.0 min on 4 vCPUs (Intel Xeon).", "r²SCAN+rVV10 single point (8 atoms, 144 k-points): 41 s on 4 vCPUs (Intel Xeon).", "Together these used 11 vCPU-minutes."]}}